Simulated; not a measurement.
{"formula": "Y2MgRh4As3", "space_group": "P-4m2", "property": "electric field gradients and quadrupole couplings", "method": {"name": "r²SCAN", "program": "dft", "known_error": "In our tests on 74 crystals, 83 quadrupole couplings of various elements lay typically 10% from the measured ones, and within 25% four times in five, though small ones can be far off."}, "notes": ["The gradients are for atoms at rest. Vzz is the tensor's principal value of largest size. A coupling is the size of eQVzz/h, for the isotope's tabulated quadrupole moment Q (Stone, IAEA, INDC(NDS)-0833, 2021). A site's number counts its element's sites in the structure's order."], "caution": "Some of these results are doubtful; see the notes after them.", "structure": {"cell": {"a": 3.999, "c": 11.027}, "sites": [["Y", "2g", 0, 0.5, 0.2588], ["Mg", "1a", 0, 0, 0], ["Rh", "1c", 0.5, 0.5, 0.5], ["Rh", "1d", 0, 0, 0.5], ["Rh", "2g", 0, 0.5, 0.8462], ["As", "1b", 0.5, 0.5, 0], ["As", "2g", 0, 0.5, 0.6325]], "relaxed_in": "r²SCAN", "starting_structure": "a calculated one from the Alexandria database"}, "values": {"sites": {"Y": {"Vzz_1e21_V_per_m2": 4.02, "asymmetry": 0.59}, "Mg": {"Vzz_1e21_V_per_m2": -1.07, "asymmetry": 0.0, "isotope": "25Mg", "quadrupole_coupling_size_MHz": 5.16, "highest_NQR_line_MHz": 1.55}, "Rh1": {"Vzz_1e21_V_per_m2": -2.1, "asymmetry": 0.0}, "Rh2": {"Vzz_1e21_V_per_m2": 0.73, "asymmetry": 0.0}, "Rh3": {"Vzz_1e21_V_per_m2": 9.86, "asymmetry": 0.01}, "As1": {"Vzz_1e21_V_per_m2": 5.97, "asymmetry": 0.0, "Vzz_axis": "along c", "isotope": "75As", "quadrupole_coupling_size_MHz": 44.9, "highest_NQR_line_MHz": 22.4}, "As2": {"Vzz_1e21_V_per_m2": -7.07, "asymmetry": 0.36, "Vzz_axis": "along c (towards a neighbouring Rh)", "isotope": "75As", "quadrupole_coupling_size_MHz": 53.1, "highest_NQR_line_MHz": 27.1}}}, "ground_state": {"method": "r²SCAN", "program": "dft", "energy_above_hull_meV_per_atom": 65, "magnetic_order": "none"}, "notes_on_the_results": {"notes": ["By Löwdin's projections, As1's p orbital along the axis of Vzz holds 1.26 electrons, and the two across it 1.41 each on average; As2's p orbital along the axis of Vzz holds 1.23 electrons, and the two across it 1.20 each on average. These counts move charge from anions to cations, so they compare only between sites with like neighbours, and to about 0.03 electron. In our tests an imbalance of under 0.2 electron followed the gradient poorly.", "At Y, Mg, Rh1, Rh2 and Rh3, a coarser mesh of k-points may change the gradient by up to a quarter, or by 0.04 × 10²¹ V/m² where it is small."]}, "run_times": {"this_property": ["r²SCAN single point with electric field gradients (10 atoms, 2,250 k-points): 29 s on 16 vCPUs (AMD EPYC).", "r²SCAN single point with electric field gradients (10 atoms, 968 k-points): 56 s on 4 vCPUs (AMD EPYC).", "r²SCAN single point (10 atoms, 486 k-points): 50 s on 4 vCPUs (AMD EPYC).", "Together these used 15 vCPU-minutes."]}}